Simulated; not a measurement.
{"formula": "RbSO2Br", "space_group": "Pmmn", "property": "band gap under pressure", "method": {"name": "r²SCAN+rVV10, from cells of slightly less and more volume with the shape and atoms relaxed, at 0 K", "program": "dft", "known_error": "In our tests of r²SCAN on nine mostly stiff crystals without moments, the gap's dE/d ln V was on average 1.0 eV from the measured one and its dE/dP 7 meV per GPa, though a soft crystal's error per GPa can be many times that."}, "notes": ["The remaining notes are on the crystal's structure and ground state.", "The gap in r²SCAN+rVV10 is typically 20 to 30% too narrow, by our tests."], "caution": "Some of these results are doubtful; see the notes after them.", "values": {"gap_slope_with_pressure_meV_per_GPa": -45.2, "gap_slope_with_log_volume_eV": 0.71, "least_direct_gap_slope_with_log_volume_eV": 0.7, "hydrostatic_bulk_modulus_GPa": 15.7}, "structure": {"origin_choice": 2, "cell": {"a": 5.269, "b": 6.005, "c": 7.414}, "sites": [["Rb", "2a", 0.25, 0.25, 0.215], ["S", "2a", 0.25, 0.25, 0.7314], ["Br", "2b", 0.25, 0.75, 0.4181], ["O", "4e", 0.25, 0.0475, 0.8418]], "relaxed_in": "r²SCAN+rVV10", "starting_structure": "a calculated one, made by putting other elements into a structure from the Materials Project or the Crystallography Open Database and relaxing it with the learned potential PET-OMat"}, "ground_state": {"method": "r²SCAN+rVV10", "program": "dft", "energy_above_hull_meV_per_atom": 33, "band_gap_eV": 1.99, "magnetic_order": "none"}, "notes_on_the_results": {"notes": ["With 2% less and more volume (steps of 0.02 in ln V), and the shape and atoms relaxed, the pressure changes by +0.33 and −0.30 GPa, which is a bulk modulus of 15.7 GPa. Each 1% of volume changes a by 0.29%, b by 0.42% and c by 0.29%.", "The r²SCAN+rVV10 gap changes by −15 meV when squeezed and by +13 meV when stretched, so dE/d ln V is 0.71 eV and dE/dP is −45.2 meV per GPa.", "The gap stays direct, so the least direct gap has nearly the same slope.", "A slope of under 1 eV in the volume is within the method's error, so even its sign is unsure.", "The remaining notes are on the crystal's structure and ground state.", "The crystal's relaxation began in space group P2_1/m with 10 atoms in the primitive cell, and ended within 0.03 Å of the higher symmetry of space group Pmmn."]}, "run_times": {"this_property": ["r²SCAN+rVV10 relaxation in a fixed cell, 7 runs (10 atoms, 144 k-points): from 7 s (1 step) to 45 s (5 steps) on 16 vCPUs (Intel Xeon), summing to 2.0 min.", "r²SCAN+rVV10 single point with band energies, 3 runs (10 atoms): from 11 s (48 k-points, bands at 47 k-points) to 12 s (36 k-points, bands at 49 k-points) on 4 vCPUs (Intel Xeon), summing to 34 s.", "Together these used 34 vCPU-minutes."]}}